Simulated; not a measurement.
{"formula": "Sc3HfZr4", "space_group": "Pmm2", "property": "plasma frequency and Fermi velocity", "method": {"name": "r²SCAN", "program": "The DFT code and BoltzTraP2 26.3.1", "known_error": "In our tests on 28 metals, its plasma frequencies missed the measured ones by 13% in the median and were mostly too high, most of all in the magnets Fe and FeSn, at 1.7 and 2.6 times the measured."}, "notes": ["BoltzTraP2 interpolated the bands from 509 irreducible k-points. The sums over the Fermi surface are at 300 K, without spin–orbit coupling. The plasma frequency is Drude's, unscreened. All electrons are taken to have one mean free path λ, which isn't calculated. Correlations that make electrons heavier are left out."], "values": {"plasma_frequency_eV": 3.09, "rms_fermi_velocity_1e5_m_per_s": 2.79, "resistivity_times_mean_free_path_1e-16_ohm_m2": 15.4, "lowest_plasma_frequency_eV": 2.38, "highest_plasma_frequency_eV": 3.82, "resistivity_times_mean_free_path_along_best_axis_1e-16_ohm_m2": 10.8, "resistivity_times_mean_free_path_along_worst_axis_1e-16_ohm_m2": 25.8}, "structure": {"cell": {"a": 3.196, "b": 4.973, "c": 11.786}, "sites": [["Sc", "1a", 0, 0, 0], ["Sc", "1b", 0, 0.5, 0.1308], ["Sc", "1c", 0.5, 0, 0.5018], ["Hf", "1d", 0.5, 0.5, 0.6306], ["Zr", "1a", 0, 0, 0.7415], ["Zr", "1b", 0, 0.5, 0.3915], ["Zr", "1c", 0.5, 0, 0.2426], ["Zr", "1d", 0.5, 0.5, 0.8825]], "relaxed_in": "r²SCAN", "starting_structure": "a calculated one from the Alexandria database"}, "ground_state": {"method": "r²SCAN", "program": "dft", "energy_above_hull_meV_per_atom": 75, "magnetic_order": "none"}, "notes_on_the_results": {"notes": ["The plasma frequency is 3.82 eV along a, 2.90 along b and 2.38 along c, with a root mean square of 3.09. On their own k-mesh, these sums have 1.10 states per eV and atom at the Fermi level.", "The resistivity times λ is 10.8 × 10⁻¹⁶ Ω m² along a, 15.8 along b and 25.8 along c, with a harmonic mean of 15.4."]}, "run_times": {"this_property": ["r²SCAN single point with band energies (8 atoms, 252 k-points, bands at 80 k-points): 43 s on 4 vCPUs (Intel Xeon).", "r²SCAN single point with band energies, 4 runs (8 atoms, 252 k-points): from 14 s (bands at 509 k-points) to 29 s (bands at 320 k-points) on 16 vCPUs, summing to 75 s.", "BoltzTraP2, band interpolation and Boltzmann transport, 3 runs (8 atoms, 11 bands): from 3 s (80 irreducible k-points) to 4 s (509 irreducible k-points) on 4 vCPUs (AMD EPYC), summing to 11 s.", "Together these used 24 vCPU-minutes."]}}